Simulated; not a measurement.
{"property": "adsorption energy", "adsorbate": "phenol", "adsorbate_name": "phenol", "adsorbate_formula": "C6H6O", "surface": "bare anatase TiO₂(101)", "series": ["Adsorption of water and the alcohols, ROH, on bare anatase TiO₂(101), changing the group R", "Adsorption of substituted benzenes on bare anatase TiO₂(101), changing the substituent", "Adsorption of phenol on bare oxides, changing the oxide"], "definition": "The energy of the slab with one adsorbate, less those of the relaxed clean slab and the free adsorbate, so that a negative one means binding. It has no zero-point, thermal or spin–orbit term.", "method": "Plane-wave PAW DFT, with a dipole correction and Gaussian smearing of 0.01 eV, extrapolated to none. r²SCAN+rVV10 relaxed the slabs at a cutoff of 570 eV with the Γ point. rev-vdW-DF2, RPBE-D3, HSE06-D3 and ωB97M-V are self-consistent single points on those structures, at 510 eV (570 for ωB97M-V). D3 is the dftd3 library's, with zero damping for RPBE and Becke–Johnson damping for HSE06. The free adsorbate is in a box, at Γ, relaxed from a conformer that the learned potential OrbMol chose. The DFT code's cutoffs are the middle of a smooth edge, and its single points have its search for lower electronic states. The slab's runs have no spin, and that with the adsorbate was tested for a magnetic state.", "slab": "The slab was cut from the bulk crystal, with 4 corrugated layers, of which the lowest is held. Its back is bare and relaxed. Its cell has 96 O and 48 Ti, and one adsorbate on one side, which is 0.86 per nm².", "search": "The learned potential PET-MAD with D3 and another learned potential proposed poses from 240 starts and 64 further moves. DFT took a few steps in 10 trials, and went on to relax 4. The search was for the whole molecule, and didn't look for its reactions, whose products may lie much lower. Starts were put in contact, so a barrier may lie between the gas and a structure here.", "known_errors": "Against 25 measured energies of small molecules on bare MgO, TiO₂ and ZnO, r²SCAN+rVV10 passed our check. It missed them by 0.12 eV on average (20% of their mean), always binding too strongly, and changes between like cases by 0.08 eV (23%). The other methods' errors in the energies were 9% in rev-vdW-DF2, 17% in RPBE-D3, 24% in HSE06-D3 and 19% in ωB97M-V. In 76 adsorptions of molecules on silicon and, less often, its oxide and nitride, mostly weak ones, the mean differences from our values corrected to CCSD(T) were 8% (0.05 eV) for r²SCAN+rVV10, 10% for rev-vdW-DF2, 12% for ωB97M-V, 15% for RPBE-D3 and 17% for HSE06-D3. In 70 random cases, two searches that were at least as thorough as this one differed by over 0.05 eV in five (by up to 1.2 eV, or about 50%), and in a sixth only one of them found a minimum with the molecule whole. So a lower structure is missed in a few per cent or more. In 25 cases, 1.3 to 2 times the area moved the energy by 0.02 eV on average (1%), and 0.19 at most. In 27 cases on nine crystalline faces, a slab half as thick again moved it by 0.01 eV on average (1%) and 0.08 at most, but on rutile TiO₂(110) the thickness moved it by up to 0.3 eV (12%).", "adsorption_energy_eV": {"r²SCAN+rVV10": -1.18, "rev-vdW-DF2": -0.98, "RPBE-D3": -1.0, "HSE06-D3": -1.23, "ωB97M-V": -1.23}, "agreement": "The 5 functionals agree on the sign. They span 0.25 eV, or 21% of r²SCAN+rVV10's value.", "log10_of_the_desorption_rate_per_s": {"about": "Only an estimate, which takes the binding energy for the barrier. Its prefactor of 1e16 per second is assumed, and could be off by two or three powers of ten. Each 0.1 eV of error in the energy is about another, and r²SCAN+rVV10 mostly binds too strongly, so the true rate is probably higher, and may lie outside the range. A reaction may come first.", "150 °C": {"r²SCAN+rVV10": 2, "range_over_the_functionals": [1, 4]}, "300 °C": {"r²SCAN+rVV10": 6, "range_over_the_functionals": [5, 7]}}, "in_r²SCAN+rVV10": {"geometry": {"about": "A bond here is a distance within 0.4 Å of the sum of two covalent radii, or 0.3 Å with H.", "binding": "Its O is bonded to 1 Ti of the surface. It donates 1 hydrogen bond.", "bonds_to_the_surface": {"adsorbate O (which had bonds to 1 C and 1 H) to surface Ti (which had bonds to 5 O)": {"ang": [2.39], "bond_index_ICOBI": [0.18]}}, "hydrogen_bonds_ang": [{"adsorbate O–H···O": 2.17}], "height_of_its_lowest_O_over_the_outermost_O_ang": 1.3, "its_most_changed_bonds_free_and_adsorbed_ang": {"C–O": [[1.364, 1.39]], "O–H": [[0.962, 0.976]]}, "angles_free_and_adsorbed_deg": {"at its bonded O": [[108.9], [108.7]]}, "largest_move_in_the_slab_but_for_H_ang": {"O": 0.25}, "shortest_distance_to_its_periodic_images_ang": 6.28}, "parts_of_the_energy_eV": {"straining_the_slab": 0.24, "straining_the_adsorbate": 0.03, "between_its_periodic_images_without_the_slab": -0.01, "joining_the_two_in_those_shapes": -1.44}, "rVV10's_term_within_the_whole_eV": -0.41, "bader_charges_e": {"net_on_the_adsorbate's_atoms": 0.07, "at_its_closest_bonds_before_and_after": {"adsorbate O (which had bonds to 1 C and 1 H)": [-1.15, -1.19], "surface Ti (which had bonds to 5 O)": [2.29, 2.32]}}, "dipole_of_the_free_adsorbate_debye": 1.26, "shift_of_the_vacuum_level_on_adsorption_eV": -0.47, "other_relaxed_structures": [{"binding": "Its O is bonded to 1 Ti of the surface.", "closest_bonds": ["adsorbate O (which had bonds to 1 C and 1 H) to surface Ti (which had bonds to 5 O), 2.28 Å"], "energy_from_the_same_zero_eV": -1.14}, {"binding": "No atom of it is within bonding distance of the surface. It donates 1 hydrogen bond.", "energy_from_the_same_zero_eV": -0.79}], "structure": {"about": "In Å, from the slab's nearest atom, with z along the outward normal.", "cell_ang": [[11.325, 0.0, 0.0], [0.0, 10.247, 0.0], [0.0, 0.0, 34.0]], "adsorbate": ["O -1.29 2.42 1.35", "C -0.16 2.95 1.98", "C -0.29 4.17 2.61", "C 0.83 4.74 3.20", "C 2.06 4.11 3.16", "C 2.18 2.88 2.53", "C 1.07 2.29 1.93", "H -1.11 1.49 1.12", "H -1.25 4.67 2.62", "H 0.73 5.71 3.69", "H 2.93 4.57 3.61", "H 3.13 2.36 2.49", "H 1.14 1.31 1.46"], "nearest_atoms_of_the_slab": ["O 0.00 0.00 0.00", "Ti -1.82 3.46 -0.73", "O -1.82 1.52 -1.39", "O -1.80 5.09 0.09", "O 0.09 3.02 -0.84", "Ti 0.07 1.16 -1.49", "O 1.97 1.50 -1.37", "Ti 1.97 3.48 -0.80", "O -3.72 2.95 -0.58", "O -3.69 -0.05 0.04", "O 3.86 2.95 -0.57", "O 1.92 5.09 0.05", "O 3.85 -0.05 0.05", "Ti -3.70 1.13 -1.38", "Ti 0.06 -1.62 -0.84"]}}, "orbital_levels_from_the_vacuum_eV": {"about": "A thin slab's edges differ from a thick crystal's, and may be those of either face. An empty level within 1.2 eV of the vacuum is left out.", "r²SCAN+rVV10": {"clean_slab_over_the_whole_zone": {"highest_filled": -7.73, "lowest_empty": -4.96}, "free_adsorbate": {"highest_filled": -5.7}, "clean_slab_on_the_mesh": {"highest_filled": -7.85, "lowest_empty": -4.96}, "with_the_adsorbate_on_the_mesh": {"highest_filled": -6.34, "lowest_empty": -4.5, "shares_of_those_on_the_adsorbate": [0.96, 0.0]}}, "HSE06": {"clean_slab_over_the_whole_zone": {"highest_filled": -8.46, "lowest_empty": -4.55}, "free_adsorbate": {"highest_filled": -6.21}, "clean_slab_on_the_mesh": {"highest_filled": -8.58, "lowest_empty": -4.55}, "with_the_adsorbate_on_the_mesh": {"highest_filled": -6.79, "lowest_empty": -4.1, "shares_of_those_on_the_adsorbate": [0.96, 0.0]}}}, "runs_below": "They are those on the slab with its adsorbate, and any that ran out of memory. The references' had like inputs, and are left out with their warnings. The first steps were stopped after six on purpose, which the DFT code can call a failure.", "run_times": ["relaxations with a learned potential, and not DFT (157 atoms): 28 s on one shared H100.", "search for poses with the learned potential PET-MAD-S 1.6.0 and D3 (157 atoms): 2,304 s on 16 vCPUs (AMD EPYC).", "r²SCAN+rVV10 first steps from several poses in the DFT code, 3 runs (157 atoms): 585 to 983 s each on 8 vCPUs (Intel Xeon).", "r²SCAN+rVV10 relaxation, 4 runs (157 atoms): 204 to 318 s each on 8 vCPUs (AMD EPYC, Intel Xeon).", "r²SCAN+rVV10 single point, 3 runs (157 atoms): 641 to 993 s each on 8 vCPUs (AMD EPYC, Intel Xeon).", "rev-vdW-DF2 and RPBE single points (157 atoms): 182 s on 8 vCPUs (Intel Xeon).", "HSE06 single point (157 atoms): 638 s on 8 vCPUs (AMD EPYC).", "run in the DFT code that needed more memory: 899 s on 8 vCPUs (AMD EPYC).", "ωB97M-V single point (157 atoms): 2,042 s on 16 vCPUs (Intel Xeon)."]}